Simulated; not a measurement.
{"formula": "TiPt3", "space_group": "Pm-3m", "property": "optical response and colour of a metal", "method": {"name": "r²SCAN", "program": "dft", "known_error": "In our tests on 21 metals, its reflectance near 633 nm missed the measured one by 4 percentage points in the median, but by 19 to 28 in copper, TiN and AuAl₂, and in an earlier test by 38 in VN."}, "notes": ["The spectrum is that of independent particles, without local fields or spin–orbit coupling. The free electrons' damping isn't calculated, but taken as 0.1 eV. The transitions between bands are smeared by 0.1 eV, and their lifetimes, which would smooth peaks and dips, are left out.", "A reflectance is a flat surface's at normal incidence, and the colour is that of its mirror reflection in daylight. They and ε are means over polarisations. The film is free-standing and has that mean ε, and the sunlight is AM1.5G. The sphere is far smaller than the wavelength, and a value for a range is a mean over photon energy.", "The lowest plasmon is taken as the first energy at which ε₁ rises through zero with an ε₂ under 2, or under 5 if that zero is sharp. The strongest peak of energy loss can lie far higher. Over 8 eV ε₁ often grazes zero, so the plasmon can be many eV wide, and another zero could have counted. Its energy hasn't been tested against measurement."], "values": {"unscreened_plasma_energy_of_free_electrons_eV": 2.6, "lowest_plasmon_eV": 21.89, "interband_onset_eV": null, "reflectance_percent": {"450 nm": 69, "550 nm": 60, "633 nm": 62, "650 nm": 62}, "permittivity_at_633_nm": {"ε1": 22, "ε2": 47}, "interband_ε2": {"0.5 eV": 18, "0.75 eV": 33, "1 eV": 39, "1.25 eV": 30, "1.5 eV": 28, "2 eV": 46, "3 eV": 33, "5 eV": 7.6}, "colour_CIELAB": {"L*": 83, "a*": 2, "b*": -5, "C*": 5}, "sunlight_absorbed_by_an_opaque_piece_percent": 40, "daylight_through_a_10_nm_film_percent": 9, "absorption_of_a_small_sphere_in_water_um2_per_um3": {"400 to 700 nm": 5.8, "700 to 1350 nm": 2.4}, "mean_interband_ε2_from_800_to_2500_nm": 31}, "structure": {"cell": {"a": 3.921}, "sites": [["Ti", "1a", 0, 0, 0], ["Pt", "3c", 0, 0.5, 0.5]], "relaxed_in": "r²SCAN", "starting_structure": "a measured one from the Crystallography Open Database"}, "ground_state": {"method": "r²SCAN", "program": "dft", "energy_above_hull_meV_per_atom": 0, "magnetic_order": "none"}, "notes_on_the_results": {"notes": ["The mean ε₁ first rises through zero at 0.38 eV, but with an ε₂ of 33 that is too damped to count as a plasmon. The lowest zero that is sharp, or has little loss, is the plasmon at 21.89 eV.", "Up to 8 eV, the mean ε₂ of the transitions between bands has local peaks of 42 at 0.9 eV and 46 at 2.6 eV. It is already over 1 at 0.3 eV, the lowest energy that is looked at, so no onset is given. A clear window, in which it stays under 1 just above the plasmon, is looked for only where the plasmon lies under 5 eV.", "The absorption of a small sphere of it in water has no strong, clear peak between 0.5 and 5 eV, but rises to 68 μm² per μm³ by 5 eV. The sphere's plasmon needs ε₁ near −3.5 and a small ε₂."]}, "run_times": {"this_property": ["r²SCAN single point with independent-particle optics (4 atoms, 11×11×11 k-mesh, 40 empty bands): 6.3 min on 4 vCPUs (Intel Xeon)."]}}